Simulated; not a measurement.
{"formula": "MoBr3", "space_group": "P6_3/mcm", "property": "relaxed structure and ground state", "method": {"name": "r²SCAN+U+rVV10 (U = 2.7 eV on Mo)", "program": "dft", "in_general": "The crystal is relaxed with density functional theory in a plane-wave PAW code, using r²SCAN+U+rVV10, with spin. That is r²SCAN, a meta-GGA functional, with the nonlocal rVV10 term for dispersion forces and Dudarev's U of 1.4 eV on Ti, 1 eV on V, 1 eV on Cr, 1.7 eV on Mn, 2.5 eV on Fe, 2.3 eV on Co, 2.4 eV on Ni, 2.7 eV on Mo and 3 eV on W. DFT starts from a learned potential's guess (PET-MAD or PET-OMat) where that lies near the starting structure, and from the starting structure too where the guess goes far. A few collinear magnetic orders are tried wherever a moment survives, and the relaxation keeps the starting symmetry unless such an order, or an order of the orbitals, lowers it. All this is at 0 K, for perfectly ordered crystals, without zero-point energy or spin–orbit coupling. Each U acts on the metal's d orbitals, made orthogonal to its neighbours' orbitals. Shinagawa et al. fitted the values to oxides' enthalpies and cathodes' voltages (2026, arXiv:2611.35542), and we refitted V's and Fe's to measured enthalpies, since theirs act on other orbitals and are too strong on these. With a U the d electrons can settle in several states. So where a magnetic ion's electrons have a choice of orbitals, or a magnet has little or no gap, the DFT code searches for the lowest state within the cell. Where its orbitals have less symmetry than the crystal, the atoms are free to follow. Bonding puts some charge into orbitals that are formally empty, most often under 0.4 of an electron for each orbital and spin, but up to about 0.75 in those that point at the anions around trivalent or tetravalent Mn or Ni. So a d shell's printed occupations add up to more than its ion's count, by about 0.3 for a divalent ion in an oxide, 1 for a trivalent one, 2 for a tetravalent one, and 2 to 4.5 where it is formally empty.", "caveats": ["The reference energies of O₂, F₂, Cl₂ and each metal with a U, and most values of U, were fitted to measured formation enthalpies, which may have included this crystal's."]}, "structure": {"cell": {"a": 6.558, "c": 6.422}, "sites": [["Mo", "2b", 0, 0, 0], ["Br", "6g", 0.3158, 0, 0.25]], "relaxed_in": "r²SCAN+U+rVV10 (U = 2.7 eV on Mo)", "starting_structure": "a measured one from the Crystallography Open Database", "before_relaxation": {"space_group": "Pmmn", "origin_choice": 2, "cell": {"a": 6.077, "b": 11.442, "c": 6.605}, "sites": [["Mo", "4f", 0.0135, 0.25, 0.2461], ["Br", "2a", 0.25, 0.25, 0.9273], ["Br", "2b", 0.25, 0.75, 0.4427], ["Br", "4e", 0.25, 0.0896, 0.4069], ["Br", "4e", 0.25, 0.5955, 0.9082]]}}, "values": {"volume_Å3_per_atom": 29.9, "density_g_per_cm3": 4.66, "formation_energy_eV_per_atom": -0.864, "band_gap_eV": 3.14, "least_direct_gap_eV": 3.32, "magnetic_order": "antiferromagnetic", "net_spin_moment_μB_per_formula_unit": 0.0, "largest_atomic_spin_moment_μB": 2.25}, "measured": ["Measured at 298 K, in space group Pmmn: a = 6.077 Å, b = 11.442 Å and c = 6.605 Å (Merlino et al., Chemistry of Materials, 2004; COD 4000455). The relaxed volume is 4.2% larger. The relaxed crystal is more symmetric than the measured one: its cell's shape differs by strains of up to 4.2%, and its atoms are displaced by up to 0.09 Å. The measured crystal has twice as many atoms in its primitive cell."], "notes_on_the_results": {"notes": ["Relaxed MoBr₃: space group P6_3/mcm, 8 atoms in the primitive cell, 29.90 Å³ per atom, 4.66 g/cm³", "The crystal began in space group Pmmn with 16 atoms in the primitive cell, and ended within 0.03 Å of this higher symmetry.", "Neighbours: Mo has 6 Br at 2.62 Å and 2 Mo at 3.21 Å [MoBr₆ octahedron, angles 86 to 94°]. Br has 2 Mo at 2.62 Å (76° apart).", "The strongest bonds, judged by their lengths, form chains, and the shortest contact between those is Br–Br at 3.89 Å.", "DFT ends in this structure both from the starting structure and from a learned potential's guess.", "Formation energy: −0.864 eV per atom, from Mo's fitted energy and solid Br₂ (space group Cmce).", "Magnetism: antiferromagnetic, with no net moment. Spins are opposed in all of the Mo–Mo pairs at 3.21 Å. The spins form alternating (001) layers, 3.2 Å apart. The moments within atomic spheres, whose radii are about 0.4 of each atom's shortest bond and so grow with it, are Mo ±2.25 μB.", "This is the lowest state found from 14 collinear starts. On the structure relaxed from parallel spins, rougher runs with fewer k-points give the states these energies in meV per Mo, by the share of Mo–Mo pairs that are opposed: this order (all at 3.32 Å and none at 6.53 Å), −102; all at 3.32 Å and 1/3 at 6.53 Å, −102; all at 3.32 Å and 2/3 at 6.53 Å, −101; half at 3.32 Å and none at 6.53 Å, −52; parallel, 0. With each relaxed and with the full k-points, this state lies 128 meV per Mo below parallel spins. The list leaves out further states, from −52 up.", "Occupations of the d shells' natural orbitals, out of 1 for each spin, with U = 2.7 eV on Mo: Mo, majority 0.99 × 2, 0.96, 0.40 × 2 and minority 0.31 × 2, 0.13, 0.09 × 2.", "Band gap (r²SCAN+U+rVV10): 3.14 eV, indirect, from A to Γ. The least direct gap is 3.32 eV, at a point near k = (0.1, 0.04, 0.03). Here k is in the reciprocal axes of the conventional cell."]}, "run_times": {"this_calculation": ["r²SCAN+U+rVV10 single point, 14 runs (16 atoms, spin-polarised): from 12 s to 49 s (both of those: 18 k-points, light settings) on 4 vCPUs (AMD EPYC), summing to 5.3 min.", "r²SCAN+U+rVV10 single point, 9 runs (spin-polarised): from 10 s to 22 s (both of those: 32 atoms, 8 k-points, light settings) on 16 vCPUs, summing to 2.2 min.", "r²SCAN+U+rVV10 search for the lowest filling of the orbitals, 2 runs (16 atoms, 8 k-points, spin-polarised, light settings): 4.2 to 4.7 min each on 4 vCPUs (AMD EPYC).", "r²SCAN+U+rVV10 relaxation, 8 runs (16 atoms, spin-polarised): from 9 s (18 k-points, 2 steps) to 34 s (24 k-points, 12 steps) on 16 vCPUs, summing to 2.2 min.", "r²SCAN+U+rVV10 single point (16 atoms, 18 k-points, light settings): 11 s on 4 vCPUs (AMD EPYC).", "r²SCAN+U+rVV10 single point with band energies, 6 runs (8 atoms, 180 k-points, spin-polarised): from 7 s (bands at 15 k-points) to 15 s (bands at 100 k-points) on 16 vCPUs (AMD EPYC), summing to 63 s.", "Together these used 2.4 vCPU-hours."]}}